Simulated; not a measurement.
{"material": "amorphous SiO₂/largely crystalline HfO₂ with an oxide layer of 50% B and 50% La", "family": "dipole layers between amorphous silica and largely crystalline hafnia", "design": {"dopant": "B", "codopant": "La", "share": 50}, "added_cations_1e14_per_cm2": {"B": 3.63, "La": 3.63}, "method": "Learned potentials made this structure. NEP89 quenched the two films, and PET-MAD relaxed them, and then, with every mass set to 25 u, melted the middle of the stack at 5000 K, held it at 3200 K for 4.5 ps, cooled it to 1400 K in 9 ps and then to 100 K, and relaxed it. r²SCAN at 500 eV (PAW, Γ point, dipole correction) then relaxed it for up to 12 steps, towards 0.12 eV/Å. Atoms tagged 0 stayed where the potentials put them, and those tagged 2 moved as one body. The undoped stacks' and crystalline oxides' values were calculated beforehand in the DFT code, with the same PAW files. A threshold shift is the vacuum step of a blank, which is the same stack with a layer of HfO₂, less this stack's.", "check_against_measurements": "This method missed its check: for six elements, differences between mean shifts were 0.32 V off, where 0.25 was allowed and predicting no change gives 0.44. That supports a large change's direction, and not its size. The other quantities are unchecked.", "limits": "There is no silicon channel, gate metal or fixed charge, and the layer was put at the interface by hand. The potentials have no explicit long-range electrostatics. PET-MAD's energies favour large dipoles more than r²SCAN's do, so it probably exaggerates differences between layers. The slab's free faces can set its gap. The melt's height is fixed by an assumed volume for each oxide, which the added thickness mostly repeats.", "note": "This is one small glass. Its step scatters from glass to glass by 0.6 to 1.2 V, depending on the layer, so only the mean of many is a prediction. A state's shares are as the DFT code divides it among the atoms, and another division would give other shares.", "zero_of_the_shifts": "The blank only adds HfO₂ to HfO₂, which should shift nothing, yet its vacuum step lies 0.26 ± 0.05 V from that of the stack with no layer, for an unknown cause. So the zero of these shifts is unsure by about that much, and those from the blank were mostly more negative than the measured ones.", "threshold_shift_of_all_cells_V": {"mean": -0.439, "standard_error": 0.071, "cells": 127, "mean_from_the_stack_with_no_layer": -0.179}, "r2SCAN": {"vacuum_step_hafnia_less_silica_eV": -0.941, "slab_gap_eV": 4.022, "highest_filled_state_shares": {"O": 0.94, "Si": 0.0, "Hf": 0.06, "La": 0.0, "B": 0.01}, "lowest_empty_state_shares": {"O": 0.4, "Si": 0.01, "Hf": 0.53, "La": 0.06, "B": 0.01}, "threshold_shift_V": -0.454, "largest_force_left_eV_per_angstrom": 0.093, "dopants": {"B": {"effective_coordination_number": 2.97, "oxygen_bond_angstrom": 1.374, "share_of_its_oxygens_on_Si": 0.25, "share_of_its_oxygens_on_Hf": 0.58}, "La": {"effective_coordination_number": 5.08, "oxygen_bond_angstrom": 2.406, "share_of_its_oxygens_on_Si": 0.5, "share_of_its_oxygens_on_Hf": 0.55}}, "Si_O_Si_bridges": 39, "oxygens_on_one_Si": 18, "O_O_bonds": 0}, "structure_from_the_learned_potentials": {"cell_angstrom": [10.5, 10.5, 29.0], "elements": "O O Si O Si O O O O O Si Si O O O O O O O Si O O Si O O O O O Si O O O O Si O Si O Si O O Si O O O Si O O O Si O Si Si Si Si Si O O O O O O O O O Si Si Si Si O Si O Si O O O Hf O O O O O O O Hf Hf O O O O O Hf Hf O O O O O O Hf Hf O O Hf O Hf O O Hf Hf O Hf Hf O O Hf O Hf O O Hf O O O O O O Hf O Hf O O Hf O O O Hf O Hf Hf O O Hf Hf O O O O La O B La O O O B B O O O La O B La O", "tags": "11101100100001111100010011001010101110101001101101000000001100000111111121221212111222211121221111211111122112211222122221212222112211121122211211111111111111111111", "positions_angstrom": [[3.539, 6.085, 11.687], [0.013, 3.959, 9.518], [2.294, 0.478, 9.421], [2.556, 7.418, 8.647], [0.334, 2.602, 10.436], [3.825, 3.148, 19.683], [2.048, 0.667, 7.82], [3.734, 3.728, 5.886], [1.504, 9.602, 9.772], [0.396, 8.59, 7.602], [4.088, 7.032, 8.297], [5.14, 9.681, 6.768], [4.251, 5.845, 7.209], [1.414, 9.974, 14.225], [5.228, 0.012, 12.325], [8.512, 5.965, 18.929], [0.276, 7.326, 9.911], [0.032, 2.916, 11.953], [7.866, 5.01, 7.497], [4.957, 4.532, 6.571], [5.914, 10.472, 7.969], [8.251, 10.397, 9.227], [1.022, 4.642, 8.46], [4.654, 8.32, 7.507], [7.238, 1.82, 10.779], [6.135, 9.211, 10.138], [7.579, 8.41, 7.798], [7.849, 2.363, 8.237], [6.284, 2.7, 16.699], [9.134, 9.117, 5.726], [1.759, 1.825, 10.154], [1.551, 3.405, 7.548], [7.001, 4.229, 9.891], [1.189, 8.236, 8.951], [6.304, 8.796, 14.953], [10.426, 6.917, 11.439], [4.456, 7.127, 15.6], [7.139, 3.821, 8.317], [4.946, 3.173, 11.259], [9.204, 5.132, 5.354], [2.402, 5.115, 11.108], [6.347, 9.361, 5.692], [3.873, 10.435, 6.095], [2.276, 5.028, 9.496], [6.08, 7.314, 15.59], [7.524, 7.031, 5.611], [6.034, 6.802, 12.08], [9.787, 1.548, 9.882], [2.306, 0.413, 6.236], [4.05, 8.487, 11.424], [7.704, 5.474, 5.949], [7.001, 9.549, 8.792], [0.225, 5.644, 5.742], [2.143, 3.384, 6.006], [7.676, 8.526, 6.173], [5.615, 3.677, 7.788], [6.231, 4.824, 5.542], [2.024, 1.841, 5.503], [4.958, 6.701, 9.603], [7.168, 3.911, 12.487], [0.423, 7.21, 5.286], [0.58, 5.734, 7.336], [1.295, 9.807, 5.571], [1.266, 4.502, 5.177], [0.193, 8.676, 6.011], [4.751, 7.018, 11.173], [6.565, 3.27, 11.133], [8.254, 1.462, 9.538], [8.925, 6.349, 11.454], [7.196, 6.883, 18.619], [3.833, 0.219, 9.957], [4.841, 9.862, 10.917], [9.161, 6.838, 21.988], [6.869, 4.173, 16.819], [7.411, 9.59, 23.761], [5.664, 8.301, 23.382], [9.281, 3.454, 15.115], [2.166, 4.318, 21.798], [7.406, 1.645, 16.029], [3.915, 1.908, 23.82], [6.863, 6.118, 14.759], [0.997, 5.649, 11.753], [9.802, 6.483, 16.591], [9.168, 3.059, 23.386], [0.413, 0.474, 22.287], [5.669, 4.309, 21.801], [0.417, 1.908, 23.815], [2.545, 10.128, 17.691], [9.215, 0.547, 18.008], [4.46, 0.581, 20.121], [9.162, 8.302, 23.38], [9.165, 9.928, 19.601], [3.909, 9.592, 23.756], [7.413, 7.15, 23.808], [5.778, 1.928, 18.002], [0.503, 0.054, 20.159], [3.708, 5.697, 20.142], [2.756, 1.838, 16.955], [7.413, 5.719, 22.282], [7.608, 5.806, 12.812], [7.281, 0.309, 20.204], [3.783, 0.164, 15.622], [5.567, 9.465, 19.83], [10.081, 0.517, 15.232], [0.185, 6.508, 18.391], [3.91, 7.152, 23.808], [3.913, 4.347, 23.753], [2.085, 4.049, 19.666], [9.3, 1.869, 16.559], [0.409, 9.593, 23.752], [3.912, 5.721, 22.282], [8.488, 5.052, 15.993], [9.376, 3.662, 17.608], [7.417, 1.906, 23.823], [3.914, 0.474, 22.294], [0.415, 4.348, 23.749], [2.811, 6.12, 16.589], [5.667, 9.56, 21.803], [2.164, 6.84, 21.984], [5.668, 3.056, 23.388], [2.166, 1.588, 21.999], [10.39, 8.344, 19.152], [5.663, 6.834, 21.991], [5.935, 6.255, 19.419], [2.161, 9.564, 21.798], [9.166, 4.313, 21.798], [2.166, 3.06, 23.384], [5.666, 1.585, 22.006], [3.181, 2.637, 15.194], [7.362, 8.428, 19.181], [9.164, 1.588, 22.002], [7.415, 0.471, 22.295], [0.354, 5.486, 20.139], [3.872, 8.545, 19.622], [0.459, 2.918, 19.799], [2.162, 8.304, 23.377], [1.381, 1.887, 14.507], [1.972, 9.164, 19.281], [0.412, 5.723, 22.276], [7.418, 4.346, 23.756], [9.157, 9.563, 21.801], [5.586, 2.375, 19.909], [9.238, 3.893, 19.636], [0.414, 7.152, 23.804], [1.61, 4.994, 17.895], [0.193, 7.996, 12.583], [4.284, 5.694, 17.838], [10.273, 8.154, 14.785], [2.721, 3.731, 11.919], [3.05, 0.516, 16.798], [5.902, 0.6, 14.363], [5.174, 2.648, 15.527], [6.892, 7.067, 17.023], [1.838, 7.278, 15.081], [3.915, 3.024, 12.165], [0.812, 0.631, 14.614], [3.999, 2.296, 13.288], [1.896, 7.518, 17.924], [2.571, 4.494, 15.278], [0.491, 4.127, 13.708], [9.248, 5.858, 14.1], [4.603, 5.89, 19.135], [3.308, 8.681, 14.084], [7.443, 3.194, 19.941]]}, "structure_after_r2SCAN": {"cell_angstrom": [10.5, 10.5, 29.0], "elements": "O O Si O Si O O O O O Si Si O O O O O O O Si O O Si O O O O O Si O O O O Si O Si O Si O O Si O O O Si O O O Si O Si Si Si Si Si O O O O O O O O O Si Si Si Si O Si O Si O O O Hf O O O O O O O Hf Hf O O O O O Hf Hf O O O O O O Hf Hf O O Hf O Hf O O Hf Hf O Hf Hf O O Hf O Hf O O Hf O O O O O O Hf O Hf O O Hf O O O Hf O Hf Hf O O Hf Hf O O O O La O B La O O O B B O O O La O B La O", "tags": "11101100100001111100010011001010101110101001101101000000001100000111111121221212111222211121221111211111122112211222122221212222112211121122211211111111111111111111", "positions_angstrom": [[3.64, 6.025, 11.648], [0.011, 3.954, 9.51], [2.279, 0.477, 9.424], [2.556, 7.418, 8.647], [0.327, 2.616, 10.459], [3.973, 3.27, 19.653], [2.048, 0.667, 7.82], [3.734, 3.728, 5.886], [1.494, 9.599, 9.777], [0.396, 8.59, 7.602], [4.088, 7.032, 8.297], [5.14, 9.681, 6.768], [4.251, 5.845, 7.209], [1.563, 10.098, 14.106], [5.16, -0.016, 12.35], [8.642, 6.078, 18.829], [0.257, 7.305, 9.862], [0.078, 2.983, 11.972], [7.866, 5.01, 7.497], [4.957, 4.532, 6.571], [5.914, 10.472, 7.969], [8.25, 10.408, 9.213], [1.022, 4.642, 8.46], [4.654, 8.32, 7.507], [7.183, 1.818, 10.767], [6.138, 9.24, 10.146], [7.579, 8.41, 7.798], [7.849, 2.363, 8.237], [6.441, 2.818, 16.644], [9.134, 9.117, 5.726], [1.735, 1.819, 10.149], [1.551, 3.405, 7.548], [7.014, 4.239, 9.885], [1.189, 8.236, 8.951], [6.377, 8.952, 14.897], [10.404, 6.911, 11.39], [4.6, 7.241, 15.562], [7.139, 3.821, 8.317], [4.92, 3.204, 11.184], [9.204, 5.132, 5.354], [2.436, 5.134, 11.088], [6.347, 9.361, 5.692], [3.873, 10.435, 6.095], [2.281, 5.03, 9.482], [6.216, 7.463, 15.545], [7.524, 7.031, 5.611], [6.107, 6.83, 12.048], [9.741, 1.566, 9.979], [2.306, 0.413, 6.236], [4.062, 8.456, 11.396], [7.704, 5.474, 5.949], [7.001, 9.549, 8.792], [0.225, 5.644, 5.742], [2.143, 3.384, 6.006], [7.676, 8.526, 6.173], [5.615, 3.677, 7.788], [6.231, 4.824, 5.542], [2.024, 1.841, 5.503], [5.004, 6.713, 9.574], [7.117, 3.91, 12.489], [0.423, 7.21, 5.286], [0.58, 5.734, 7.336], [1.295, 9.807, 5.571], [1.266, 4.502, 5.177], [0.193, 8.676, 6.011], [4.812, 7.008, 11.151], [6.54, 3.287, 11.113], [8.233, 1.468, 9.55], [8.945, 6.239, 11.376], [7.332, 7.016, 18.562], [3.818, 0.214, 9.959], [4.822, 9.856, 10.919], [9.29, 6.938, 21.919], [7.005, 4.302, 16.737], [7.54, 9.69, 23.692], [5.792, 8.402, 23.313], [9.398, 3.513, 15.071], [2.294, 4.418, 21.729], [7.56, 1.746, 16.0], [4.044, 2.008, 23.751], [7.001, 6.284, 14.714], [1.064, 5.734, 11.745], [9.94, 6.62, 16.505], [9.296, 3.159, 23.317], [0.541, 0.574, 22.218], [5.798, 4.41, 21.732], [0.546, 2.008, 23.746], [2.642, 10.265, 17.623], [9.334, 0.68, 17.979], [4.607, 0.696, 20.053], [9.29, 8.402, 23.311], [9.282, 10.024, 19.548], [4.037, 9.692, 23.687], [7.541, 7.25, 23.739], [5.917, 2.08, 17.952], [0.626, 0.15, 20.098], [3.841, 5.821, 20.076], [2.988, 1.997, 16.976], [7.542, 5.819, 22.213], [7.662, 5.794, 12.786], [7.398, 0.431, 20.142], [3.938, 0.306, 15.608], [5.69, 9.582, 19.753], [10.223, 0.54, 15.21], [0.322, 6.627, 18.317], [4.039, 7.252, 23.739], [4.042, 4.447, 23.684], [2.237, 4.169, 19.594], [9.465, 1.96, 16.51], [0.537, 9.693, 23.683], [4.04, 5.821, 22.213], [8.648, 5.143, 15.948], [9.526, 3.779, 17.537], [7.546, 2.006, 23.754], [4.042, 0.574, 22.225], [0.543, 4.449, 23.68], [2.956, 6.241, 16.527], [5.796, 9.66, 21.734], [2.292, 6.94, 21.915], [5.796, 3.156, 23.319], [2.294, 1.688, 21.93], [10.515, 8.467, 19.05], [5.791, 6.934, 21.922], [6.069, 6.392, 19.359], [2.289, 9.664, 21.729], [9.294, 4.413, 21.729], [2.295, 3.16, 23.315], [5.795, 1.685, 21.937], [3.334, 2.757, 15.186], [7.532, 8.538, 19.162], [9.292, 1.689, 21.933], [7.543, 0.571, 22.226], [0.484, 5.601, 20.066], [3.993, 8.676, 19.556], [0.613, 3.036, 19.722], [2.291, 8.404, 23.308], [1.502, 1.983, 14.573], [2.09, 9.289, 19.214], [0.541, 5.823, 22.207], [7.546, 4.446, 23.687], [9.286, 9.664, 21.732], [5.737, 2.501, 19.866], [9.392, 4.008, 19.571], [0.542, 7.253, 23.735], [1.737, 5.116, 17.816], [0.058, 8.055, 12.486], [4.423, 5.791, 17.778], [10.418, 8.27, 14.705], [2.717, 3.742, 11.905], [3.216, 0.664, 16.785], [6.066, 0.753, 14.291], [5.341, 2.76, 15.457], [7.008, 7.265, 16.981], [1.994, 7.405, 15.013], [3.93, 3.064, 12.132], [0.95, 0.713, 14.586], [4.083, 2.365, 13.264], [2.041, 7.634, 17.864], [2.716, 4.604, 15.23], [0.622, 4.202, 13.708], [9.336, 5.863, 14.032], [4.739, 6.011, 19.073], [3.5, 8.839, 14.076], [7.591, 3.326, 19.868]]}, "run_times": ["melt and quench of 2 cells with the learned potential PET-MAD, 64 runs (164 atoms): 2,577 to 6,967 s each on 4 vCPUs (AMD EPYC, Intel Xeon).", "r²SCAN relaxation, 128 runs (164 atoms): 108 to 1,309 s each on 16 vCPUs (AMD EPYC, Intel Xeon).", "HSE06 single point, 4 runs (164 atoms): 462 to 639 s each on 16 vCPUs (AMD EPYC)."]}